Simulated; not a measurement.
{"formula": "SmCrS3", "space_group": "Pnma", "property": "surface energy and band edges", "of": {"face": "(1 0 0)", "termination": "S, with Sm at 0.82 Å beneath it as cut"}, "method": {"name": "r²SCAN on a slab, with HSE06 for the band edges that are marked so", "program": "our DFT code", "known_error": "Magnets with a gap are untested, and on ten faces of other crystals ionisation energies were on average 0.8 eV too low in r²SCAN and 0.4 eV off in HSE06, and up to 1.7 and 1.1 too low."}, "notes": ["The slab was started in the crystal's magnetic order, and no other was tried at the face.", "The moments are sizes, for each element's outermost atoms, however deep those lie. Each is within a sphere whose radius is about 0.4 of its atom's shortest bond, so a change in that bond at the face changes the value by that alone.", "The cut isn't flat, but goes round some atoms.", "The cut breaks 16.4 Sm–S (2.93 to 3.11 Å) and 4.1 Cr–S (2.37 Å) bonds per nm², for the two new faces together.", "The slab's atoms weren't shaken in DFT, so any distortion that orders the orbitals at the face may have been missed. In our tests with a U on six faces whose ions have a choice of orbitals, shaking lowered two surface energies, by 12 and 23%.", "The band edges leave out the 4f levels of Sm, which may really lie in the gap and set the ionisation energy or the affinity.", "The slab is bare and stoichiometric. A learned potential (PET-OMat) chose its cut and starting positions, from which r²SCAN relaxed it, with its middle held. A reconstruction may have been missed.", "The remaining notes are on the crystal's structure and ground state.", "The measured crystal that matches it was made under high pressure, and may be only metastable at normal pressure.", "Sm is calculated as trivalent, with its 4f electrons held in the core, so their moment and levels are left out. Its PAW file is pslibrary's, regenerated with an added f projector that was set by agreement with VASP.", "Sm's empty 4f level may really lie below the conduction band, and narrow the gap.", "r²SCAN can choose the wrong magnetic order, or give one to a crystal that really has none."], "caution": "The crystal's structure or ground state is in some doubt; see the notes after the results.", "values": {"surface_energy_J_per_m2": 0.73, "ionisation_energy_eV": 5.75, "electron_affinity_eV": 5.11, "ionisation_energy_hse06_eV": 6.03, "electron_affinity_hse06_eV": 4.97, "gap_at_face_eV": 0.65, "tensile_surface_stress_averaged_over_directions_N_per_m": 1.2, "outer_atoms_move_out_from_slab_middle_A": {"S": 0.13}, "moment_within_spheres_of_topmost_atoms_μB": {"Cr": 2.76}, "their_moment_within_spheres_in_the_crystal_μB": {"Cr": 2.7}}, "structure": {"cell": {"a": 7.668, "b": 3.749, "c": 13.037}, "sites": [["Sm", "4c", 0.0908, 0.25, 0.1712], ["Cr", "4c", 0.345, 0.25, 0.949], ["S", "4c", 0.1943, 0.25, 0.7894], ["S", "4c", 0.3394, 0.25, 0.5058], ["S", "4c", 0.4833, 0.25, 0.1113]], "relaxed_in": "r²SCAN", "starting_structure": "a measured one from the Crystallography Open Database", "slab": {"atoms": 60, "thickness_A": 23.0, "surface_cell": {"a": 3.75, "b": 13.04, "gamma": 90.0}}}, "ground_state": {"method": "r²SCAN", "program": "our DFT code", "energy_above_hull_meV_per_atom": 0, "magnetic_order_without_4f_moments": "antiferromagnetic"}, "notes_on_the_results": {"notes": ["The remaining notes are on the crystal's structure and ground state.", "Against the structure on which the magnetic orders were first compared, the lowest one's relaxation strains the crystal by up to 1.6% and shifts atoms by up to 0.07 Å.", "Without a U, the gap in r²SCAN of a compound with moments on an open d shell can be several times too narrow."]}, "run_times": {"this_property": ["The learned potential PET-OMat, first guess at the structure, which DFT may not use (20 atoms): 8 s on 4 vCPUs (Intel Xeon).", "The learned potential PET-OMat, screening and relaxations of candidate slabs, 4 runs: from 45 s (at most 96 atoms, 1 face) to 4.6 min (at most 96 atoms, 12 faces) on 16 vCPUs, summing to 11 min.", "Our DFT code, r²SCAN relaxation in a fixed cell, 6 runs (spin-polarised, cell with vacuum): from 23 s (20 atoms, 18 k-points, 5 steps) to 2.2 min (40 atoms, 12 k-points, 6 steps) on 16 vCPUs, summing to 7.7 min.", "Our DFT code, r²SCAN single point, 11 runs (spin-polarised): from 18 s (20 atoms, 96 k-points) to 3.1 min (40 atoms, 32 k-points, cell with vacuum) on 16 vCPUs, summing to 12 min.", "Our DFT code, r²SCAN single point (20 atoms, 15 k-points, spin-polarised, cell with vacuum): 72 s on 4 vCPUs (Intel Xeon).", "Our DFT code, r²SCAN single point with band energies, 4 runs (spin-polarised): from 16 s (20 atoms, 64 k-points, bands at 1 k-point) to 4.5 min (60 atoms, 24 k-points, bands at 21 k-points, cell with vacuum) on 16 vCPUs, summing to 8.4 min.", "Our DFT code, r²SCAN single point with band energies (20 atoms, 24 k-points, bands at 1 k-point, spin-polarised): 37 s on 4 vCPUs (Intel Xeon).", "Our DFT code, HSE06 single point, 4 runs (spin-polarised): from 3.6 min (20 atoms, 24 k-points) to 2.2 h (40 atoms, 10 k-points, cell with vacuum) on 16 vCPUs, summing to 2.6 h.", "Our DFT code, PBEsol+U single point, 6 runs (20 atoms, 8 k-points, spin-polarised): 10 to 19 s each on 4 vCPUs (AMD EPYC), summing to 94 s.", "Our DFT code, PBEsol+U search for the lowest filling of the orbitals (20 atoms, 8 k-points, spin-polarised, light settings): 11 s on 4 vCPUs (AMD EPYC).", "Our DFT code, HSE06 single point, unfinished (40 atoms, 10 k-points, spin-polarised, cell with vacuum): 5.0 h on 16 vCPUs (Intel Xeon).", "Together these used 132 vCPU-hours.", "These runs were for 3 cuts of its faces together."]}}